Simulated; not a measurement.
{"formula": "In2SiF6", "space_group": "Fmmm", "property": "surface energy and band edges", "of": {"face": "(0 0 1)", "termination": "In, with 2 F at 0.90 Å beneath it as cut"}, "method": {"name": "r²SCAN+rVV10 on a slab, with HSE06 for the band edges that are marked so", "program": "dft", "known_error": "In our tests on ten faces, ionisation energies were on average 0.4 eV off in HSE06 and 0.8 in r²SCAN, and up to 1.1 and 1.7 too low (MgO), and seven faces' affinities 0.3 and 0.4 eV off on average, and up to 0.9 and 1.2; the surface energy is untested."}, "notes": ["Layers, chains or molecules can stay where the learned potential left them, with forces under the limit, so the outer atoms' moves are unsure.", "The cut breaks no bond between nearest neighbours.", "The slab is bare and stoichiometric. A learned potential (PET-OMat) chose its cut and starting positions, from which r²SCAN+rVV10 relaxed it, with its middle held. A reconstruction may have been missed.", "The remaining notes are on the crystal's structure and ground state.", "The gap of a halide in r²SCAN+rVV10 is typically 25 to 35% too narrow, by our tests."], "structure": {"cell": {"a": 6.041, "b": 7.084, "c": 13.273}, "sites": [["In", "8i", 0, 0, 0.3417], ["Si", "4a", 0, 0, 0], ["F", "8g", 0.2837, 0, 0], ["F", "16m", 0, 0.1666, 0.0906]], "relaxed_in": "r²SCAN+rVV10", "starting_structure": "a guess, made by putting other elements into another crystal's structure, and relaxing or resizing it with learned potentials", "slab": {"atoms": 27, "thickness_A": 19.9, "surface_cell": {"a": 4.66, "b": 4.66, "gamma": 99.1}}}, "values": {"surface_energy_J_per_m2": 0.12, "cleavage_energy_meV_per_A2": 15.4, "ionisation_energy_eV": 5.37, "electron_affinity_eV": 2.86, "ionisation_energy_hse06_eV": 5.5, "electron_affinity_hse06_eV": 2.48, "gap_at_face_eV": 2.51, "tensile_surface_stress_averaged_over_directions_N_per_m": 0.0, "outer_atoms_move_out_from_slab_middle_A": {"In": -0.02}}, "ground_state": {"method": "r²SCAN+rVV10", "program": "dft", "energy_above_hull_meV_per_atom": 0, "magnetic_order": "none"}, "notes_on_the_results": {"notes": ["The remaining notes are on the crystal's structure and ground state.", "The crystal's relaxation began in space group C2/m with 9 atoms in the primitive cell, and ended within 0.03 Å of the higher symmetry of space group Fmmm."]}, "run_times": {"this_property": ["The learned potential PET-OMat, first guess at the structure, which DFT may not use (9 atoms): 9 s on 4 vCPUs (Intel Xeon).", "The learned potential PET-OMat, screening and relaxations of candidate slabs, 3 runs (at most 128 atoms): from 85 s (1 face) to 4.8 min (14 faces) on 16 vCPUs, summing to 9.6 min.", "r²SCAN+rVV10 relaxation in a fixed cell, 6 runs (cell with vacuum): from 10 s (18 atoms, 16 k-points, 4 steps) to 2.5 min (81 atoms, 6 k-points, 15 steps) on 16 vCPUs (AMD EPYC), summing to 4.3 min.", "r²SCAN+rVV10 single point, 5 runs: from 12 s (18 atoms, 9 k-points, cell with vacuum) to 18 s (18 atoms, 25 k-points, cell with vacuum) on 4 vCPUs (AMD EPYC), summing to 72 s.", "r²SCAN+rVV10 single point, 6 runs (cell with vacuum): from 10 s (27 atoms, 12 k-points) to 53 s (81 atoms, 8 k-points) on 16 vCPUs (AMD EPYC), summing to 2.2 min.", "r²SCAN+rVV10 single point (9 atoms, 100 k-points): 8 s on 4 vCPUs (AMD EPYC).", "r²SCAN+rVV10 single point with band energies, 3 runs (cell with vacuum): from 16 s (27 atoms, 25 k-points, bands at 24 k-points) to 64 s (81 atoms, 8 k-points, bands at 17 k-points) on 16 vCPUs (AMD EPYC), summing to 1.8 min.", "r²SCAN+rVV10 single point with band energies, 2 runs (9 atoms, bands at 1 k-point): 6 s (48 k-points) and 7 s (72 k-points) on 4 vCPUs (AMD EPYC).", "HSE06 single point with band energies (9 atoms, 72 k-points, bands at 4 k-points): 16 s on 16 vCPUs (AMD EPYC).", "HSE06 single point, 3 runs (cell with vacuum): from 16 s (27 atoms, 4 k-points) to 36 s (54 atoms, 2 k-points) on 16 vCPUs (AMD EPYC), summing to 69 s.", "Together these used 5.3 vCPU-hours.", "These runs were for 3 cuts of its faces together."]}}